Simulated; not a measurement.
{"formula": "ScIrSi", "space_group": "Pnma", "property": "orbital make-up of the electronic states", "method": {"name": "r²SCAN, with Löwdin's projections of the states", "program": "our DFT code", "known_error": "In our tests on 61 crystals, our DFT code and VASP agreed within 0.05 eV on a centre and 1 point on a share nine times in ten, but another choice of orbitals often changes a share by 10 to 60% of itself, and typically moves a centre by 0.1 eV, or by 0.3 for an early metal's d and 0.7 for a metal's p."}, "notes": ["Our DFT code projects the states on free atoms' orbitals, made orthogonal by Löwdin's method, and our own script averages over energy, so counts and shares are approximate.", "A shell's centre is the mean energy of the middle 80% of its filled states, over all its element's atoms, and its marks are the means around their 10% and 90% points. Its count includes its share of the bonds, so a formally empty shell has one too.", "Energies are from the Fermi level, and states are counted down to −12 eV, or −17 for Sc 3d and Si 3p. A shell may have gaps between its marks, so its centre is a mean and needn't be a level. Weight in a distant band can pull a mark far out, and the centre too.", "Densities of states are of both spins, and are converged to about 5%, except beside narrow peaks and in dips. Those at the Fermi level are averaged over about 0.1 eV, so beside a steep edge they take in its tail.", "The rest of the states lies in shells that aren't named, such as most elements' outer s, or in no orbital, as between the atoms. Most metals' empty p shells aren't projected on, so their neighbours' counts and shares take in part of that weight.", "The d shell of Sc is wide enough to take in part of the neighbours' states, so its weight in the filled states and at the Fermi level can be too high.", "These states are calculated without spin–orbit coupling, which would split Ir 5d."], "values": {"filled_shells": {"Sc 3d": {"electrons_per_atom": 1.9, "centre_eV": -2.46, "lower_mark_eV": -6.7, "upper_mark_eV": -0.5}, "Ir 5d": {"electrons_per_atom": 8.1, "centre_eV": -3.5, "lower_mark_eV": -5.7, "upper_mark_eV": -1.5}, "Si 3p": {"electrons_per_atom": 3.0, "centre_eV": -3.98, "lower_mark_eV": -6.2, "upper_mark_eV": -0.9}}, "states_at_the_fermi_level_per_eV_per_atom": 0.26, "mean_states_per_eV_per_atom_in_ranges_from_the_fermi_level": {"−1.5 to 0 eV": 0.53, "−0.3 to 0 eV": 0.24, "0 to 0.3 eV": 0.26, "0 to 1.5 eV": 0.47}, "shares_at_the_fermi_level_percent": {"Sc 3d": 47, "Ir 5d": 25, "Si 3p": 18, "the rest": 10}, "states_at_the_fermi_level_per_eV_per_atom_of_its_element": {"Sc 3d": 0.36, "Ir 5d": 0.19, "Si 3p": 0.14}}, "structure": {"cell": {"a": 6.472, "b": 4.058, "c": 7.268}, "sites": [["Sc", "4c", 0.0095, 0.25, 0.1867], ["Ir", "4c", 0.1601, 0.25, 0.5602], ["Si", "4c", 0.2904, 0.25, 0.8797]], "relaxed_in": "r²SCAN", "starting_structure": "a calculated one from the Materials Project"}, "ground_state": {"method": "r²SCAN", "program": "our DFT code", "energy_above_hull_meV_per_atom": 0, "magnetic_order": "none"}, "notes_on_the_results": {"notes": ["Within 1.5 eV of the Fermi level the density of states, per eV and atom and averaged over about 0.1 eV, is highest (0.80) at −0.95 eV. Within 1.5 eV of the Fermi level it is lowest (0.23) at −0.15 eV."]}, "run_times": {"this_property": ["Our DFT code, r²SCAN single point with density of states (12 atoms, 270 k-points, 1,440-point k-mesh for the density of states): 16 s on 16 vCPUs (AMD EPYC)."]}}